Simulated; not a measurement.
{"formula": "Cu2RhF6", "space_group": "Pnnm", "property": "relaxed structure and formation energy", "method": {"name": "r²SCAN", "program": "dft", "known_error": "On oxides and halides in our tests, it missed measured formation enthalpies by 0.07 eV per atom and volumes by 1% on average. Its competing phases and elements may have used any of our builds. Put on one zero, their energies agreed within 0.13 meV per atom in nine of ten, but about one magnetic run in fifty ended in another state."}, "notes": ["A learned potential took the relaxation's first steps, and DFT finished it. No distortion of lower symmetry was looked for, except any that an order of spins or orbitals brings, so the crystal may be unstable against one.", "The hull is built from a list of measured and predicted phases of these elements, in the same method. Most of those were relaxed by a learned potential and then loosely by DFT, which in a few left the potential's cell as it was.", "In our tests the cohesive energies of 22 transition metals missed by 0.4 eV per atom on average, and a compound carries its elements' errors in proportion.", "The states at the Fermi level are averaged over about 0.1 eV.", "A label such as F1 counts that element's sites, in the structure's order.", "The formation energy is relative to fcc Cu, fcc Rh and F₂ molecules.", "Our list of phases has no other structure of this formula, so none was compared.", "Without a U, r²SCAN can turn an insulating oxide or halide with moments into a metal.", "r²SCAN can give a metal moments that are too large, or that the real one lacks, and can choose the wrong order."], "caution": "Some of these results are doubtful; see the notes after them.", "structure": {"cell": {"a": 4.689, "b": 5.659, "c": 8.69}, "sites": [["Cu", "4e", 0, 0, 0.1851], ["Rh", "2c", 0, 0.5, 0], ["F", "4g", 0.1758, 0.1766, 0], ["F", "8h", 0.2444, 0.6444, 0.1633]], "relaxed_in": "r²SCAN", "before_relaxation": {"source": "a calculated one from the Alexandria database", "space_group": "Pnnm", "cell": {"a": 4.795, "b": 5.746, "c": 8.779}, "sites": [["Cu", "4e", 0, 0, 0.1866], ["Rh", "2c", 0, 0.5, 0], ["F", "4g", 0.175, 0.1781, 0], ["F", "8h", 0.2414, 0.6459, 0.164]]}}, "values": {"formation_energy_eV_per_atom": -1.671, "energy_above_hull_meV_per_atom": 88, "cohesive_energy_eV_per_atom": 3.73, "band_gap_eV": 0.0, "states_at_fermi_level_per_eV_per_atom": 0.38, "unenhanced_sommerfeld_coefficient_mJ_per_K2_per_mol_of_atoms": 0.9, "density_g_per_cm3": 4.95, "volume_Å3_per_atom": 12.81, "magnetic_order": "ferromagnetic", "kind_of_order_is_decided_in_this_method": false, "net_moment_μB_per_formula_unit": 1.0, "dimensions_of_bonding": 3, "is_polar": false, "nearest_neighbours_Å": {"Cu–F": 1.96, "Rh–F": 2.0}, "neighbours": {"Cu": "6 F (2 at 1.96, 2 at 2.07 and 2 at 2.32 Å) [CuF₆ octahedron, uneven bonds, angles 73 to 99°]", "Rh": "6 F (4 at 2.00 and 2 at 2.01 Å) [RhF₆ octahedron, angles 82 to 98°]", "F1": "1 Rh at 2.01 Å and 2 Cu at 2.07 Å", "F2": "2 Cu at 1.96 and 2.32 Å and 1 Rh at 2.00 Å"}, "shortest_distances_of_other_pairs_Å": {"Cu–Cu": 3.22, "Cu–Rh": 3.25}, "lowest_mixture_of_other_formulas": [{"formula": "CuF2", "space_group": "P2_1/c", "share_of_atoms": 0.667, "formation_energy_eV_per_atom": -1.833, "structure_is_from": "the Materials Project"}, {"formula": "RhF3", "space_group": "R-3c", "share_of_atoms": 0.296, "formation_energy_eV_per_atom": -1.811, "structure_is_from": "the Materials Project"}, {"formula": "Rh", "share_of_atoms": 0.037}], "energy_above_that_mixture_meV_per_atom": 88}, "notes_on_the_results": {"notes": ["Through its 6 F, Cu shares edges with 1 Cu and 2 Rh, and corners with 4 Cu (Cu–F–Cu 127°) and 2 Rh. Through its 6 F, Rh shares edges with 4 Cu, and corners with 4 Cu.", "The magnetic order is undecided, since the lowest states are too close to rank with confidence."]}, "run_times": {"relaxation_and_ground_state": ["The learned potential PET-MAD, first guess at the structure, which DFT may not use (18 atoms): 25 s on 4 vCPUs (AMD EPYC).", "r²SCAN single point, 2 runs (18 atoms): 11 s (120 k-points, light settings) and 18 s (48 k-points, spin-polarised) on 4 vCPUs (AMD EPYC).", "r²SCAN single point, 19 runs (spin-polarised): from 9 s (18 atoms, 120 k-points, light settings) to 91 s (36 atoms, 192 k-points) on 16 vCPUs (AMD EPYC), summing to 7.5 min.", "r²SCAN relaxation (18 atoms, 180 k-points, spin-polarised, 7 steps): 29 s on 16 vCPUs (AMD EPYC).", "r²SCAN single point with band energies, 2 runs (18 atoms, 384 k-points, spin-polarised): 65 s (bands at 32 k-points) and 97 s (bands at 188 k-points) on 16 vCPUs (Intel Xeon).", "Together these used 2.9 vCPU-hours."]}}